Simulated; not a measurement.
{"formula": "YbCuBi", "space_group": "P6_3mc", "property": "band gap", "method": {"name": "HSE06, without phonons or spin–orbit coupling, but for the values that name the coupling", "program": "dft", "known_error": "In our tests HSE06 closed several narrow gaps, of up to 0.3 eV, and an optical one of 0.75 eV. A zero can also be false where the real crystal has a lower symmetry."}, "notes": ["The remaining notes are on the crystal's structure and ground state.", "r²SCAN binds trivalent Yb too weakly, by about 0.6 eV for each Yb atom beyond its usual error, and divalent YbCl₂ by 0.4, in our tests against measurement."], "caution": "The crystal's structure or ground state is in some doubt; see the notes after the results.", "values": {"band_gap_eV": 0.0, "band_gap_with_spin_orbit_eV": 0.0}, "structure": {"cell": {"a": 4.609, "c": 7.54}, "sites": [["Yb", "2a", 0, 0, 0], ["Cu", "2b", "1/3", "2/3", 0.1768], ["Bi", "2b", "1/3", "2/3", 0.7681]], "relaxed_in": "r²SCAN", "starting_structure": "a calculated one from the Materials Project"}, "ground_state": {"method": "r²SCAN", "program": "dft", "energy_above_hull_meV_per_atom": 58, "band_gap_eV": 0.0, "band_gap_with_spin_orbit_eV": 0.0, "magnetic_order": "none"}, "notes_on_the_results": {"notes": ["The valence and conduction bands overlap, by at least 0.30 eV.", "When HSE06 is made self-consistent with spin–orbit coupling, any gap is still under 0.05 eV.", "The remaining notes are on the crystal's structure and ground state.", "Learned potentials relaxed some other structures of this formula and put them higher, and DFT didn't calculate them, so one may still be lower.", "r²SCAN puts ytterbium's filled 4f states too high, which often closes a gap. In that functional the crystal's electrons nearly fill whole bands, so the real one may well be a semiconductor.", "Spin–orbit coupling takes the ground state's density of states at the Fermi level from 0.18 to 1.28 per eV per atom. So large a change may come from a sharp peak, and is then unreliable."]}, "run_times": {"this_property": ["HSE06 single point with band energies (6 atoms, 144 k-points, bands at 1 k-point): 49 s on 16 vCPUs (AMD EPYC).", "HSE06+SOC single point (6 atoms, 144 k-points): 4.5 min on 16 vCPUs (AMD EPYC).", "Together these used 85 vCPU-minutes."]}}